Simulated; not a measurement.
{"formula": "La3Rh2In3", "space_group": "C2/m", "property": "electron–phonon coupling and superconductivity", "method": {"name": "Harmonic phonons and their coupling to the electrons by linear response in r²SCAN, without spin–orbit coupling, and then the isotropic Eliashberg equations, with an assumed μ* of 0.13, the conventional value (arXiv:cond-mat/9604124), which we take at the phonons' root mean square energy", "program": "dft", "known_error": "In our tests on 39 superconductors it gave 0.3 to 5.5 times the measured transition temperature, and typically 1.3 times, on 20 its λ was typically 1.5 times the value inferred from experiment, and a few metals that hardly superconduct, or don't, got transitions of up to 12 K."}, "notes": ["The mesh of phonons stands for a supercell 11 Å wide. The electrons' smearing of 0.4 eV, with which the phonons were calculated, can hide a weak charge-density wave. For the sums over the Fermi surface, the phonons and their coupling were interpolated onto a much denser mesh.", "Our own script gets the gap at 0 K, which is Δ and not 2Δ, from the isotropic transition by Mitrović's fit, the coherence length from that gap, and the penetration depth from λ and the plasma energy, as means over directions for a crystal without defects."], "caution": "Some of these results are doubtful; see the notes after them.", "structure": {"cell": {"a": 16.861, "b": 4.851, "c": 5.175, "beta": 99.12}, "sites": [["La", "2a", 0, 0, 0], ["La", "4i", 0.1671, 0, 0.577], ["Rh", "4i", 0.2105, 0, 0.1069], ["In", "2d", 0, 0.5, 0.5], ["In", "4i", 0.3626, 0, 0.9492]], "relaxed_in": "r²SCAN", "starting_structure": "a calculated one from the Open Quantum Materials Database"}, "values": {"electron_phonon_coupling_lambda": 0.46, "lambda_by_the_element_that_moves": {"La": 0.19, "Rh": 0.1, "In": 0.18}, "three_lowest_branches_share_of_lambda_percent": 24, "most_strongly_coupled_share_of_the_zone_that_gives_half_of_lambda_percent": 44, "superconducting_temperature_K": 0.46, "superconducting_temperature_at_other_mu_star_K": {"0.10": 0.87, "0.16": 0.21}, "superconducting_temperature_anisotropic_K": 0.48, "superconducting_temperature_by_mcmillans_formula_K": 0.53, "superconducting_temperature_by_allen_and_dynes_formula_K": 0.54, "superconducting_gap_meV": 0.071, "london_penetration_depth_nm": 83, "coherence_length_nm": 840, "sommerfeld_coefficient_with_phonon_enhancement_mJ_per_K2_per_mol_of_formula_units": 14, "states_of_both_spins_at_fermi_level_per_eV_per_atom": 0.49, "plasma_energy_eV": 2.9, "root_mean_square_fermi_speed_1e6_m_per_s": 0.41, "coupling_weighted_logarithmic_mean_phonon_energy_meV": 9.2, "coupling_weighted_root_mean_square_phonon_energy_meV": 11, "lambda_times_mean_square_phonon_energy_meV2": 56, "phonon_energy_below_which_half_of_lambda_lies_meV": 9.2, "highest_phonon_energy_meV": 25}, "ground_state": {"method": "r²SCAN", "program": "dft", "energy_above_hull_meV_per_atom": 0, "magnetic_order": "none"}, "notes_on_the_results": {"notes": ["The anisotropic transition temperature is from equations that let the gap vary over the Fermi surface, and follow the density of states away from the Fermi level. At a quarter of that temperature, the middle 90% of the states at the Fermi level have gaps of 0.056 to 0.084 meV, a spread of 39% of their mean. With a transition under 1 K, that spread is unsure, and isn't among the values.", "With an eighth of the points on the mesh for the Fermi surface, λ comes out within 1%, and the transition within 0.1 K. The full mesh's density of states is within 3% of the converged one. The phonons' own mesh wasn't refined. The phonons were calculated directly at none of the wavevectors that would double the primitive cell, so an instability there could be missed."]}, "run_times": {"this_property": ["r²SCAN single point (8 atoms, 48 k-points): 6 s on 4 vCPUs (Intel Xeon).", "r²SCAN single point (8 atoms, 420 k-points): 19 s on 16 vCPUs (Intel Xeon).", "r²SCAN relaxation (8 atoms, 196 k-points, 5 steps): 14 s on 16 vCPUs (Intel Xeon).", "r²SCAN DFPT electron–phonon coupling with its ground state, Boltzmann resistivity and Eliashberg equations (8 atoms, 243 k-points, 9-point q-mesh, 4,608-point fine k- and q-mesh): 36 min on 60 vCPUs (Intel Xeon).", "Together these used 36 vCPU-hours."]}}